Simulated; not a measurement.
{"formula": "Hf3GeC", "space_group": "Cmcm", "property": "Bader charges", "method": {"name": "r²SCAN, with Bader's analysis of the density", "program": "our DFT code", "known_error": "In our tests on over 100 crystals, our DFT code's and VASP's mean charges of an element differed by 0.01 e in the median, and by about 0.3 e at most, in perchlorates, where our DFT code's match a calculation with all the electrons."}, "notes": ["A Bader charge is not an oxidation state: in a salt it's usually smaller, and in an alloy it also counts how the atoms share the space.", "Our own script averages the atoms' charges, and gives any maximum of the density on a bond between two like atoms of a non-metal or metalloid to those atoms.", "Electrons between the atoms, as in an electride, count as an atom's unless the density has a maximum there.", "The values leave out spin–orbit coupling."], "values": {"mean_charges_e": {"Hf": 1.39, "Ge": -1.87, "C": -2.29}, "mean_basin_volumes_Å3": {"Hf": 15.0, "Ge": 24.1, "C": 14.2}}, "structure": {"cell": {"a": 3.455, "b": 11.098, "c": 8.708}, "sites": [["Hf", "4c", 0, 0.0552, 0.25], ["Hf", "8f", 0, 0.3699, 0.0509], ["Ge", "4c", 0, 0.7484, 0.25], ["C", "4a", 0, 0, 0]], "relaxed_in": "r²SCAN", "starting_structure": "a calculated one from the Alexandria database"}, "ground_state": {"method": "r²SCAN", "program": "our DFT code", "energy_above_hull_meV_per_atom": 6, "magnetic_order": "none"}, "run_times": {"this_property": ["Our DFT code, r²SCAN single point with Bader charges (10 atoms, 576 k-points): 51 s on 4 vCPUs (AMD EPYC)."]}}